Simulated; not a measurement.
{"formula": "CoRuGa2", "space_group": "P4/mmm", "property": "orbital make-up of the electronic states", "method": {"name": "r²SCAN, with Löwdin's projections of the states", "program": "our DFT code", "known_error": "In our tests on 61 crystals, our DFT code and VASP agreed within 0.05 eV on a centre and 1 point on a share nine times in ten, but another choice of orbitals often changes a share by 10 to 60% of itself, and typically moves a centre by 0.1 eV, or by 0.3 for an early metal's d and 0.7 for a metal's p."}, "notes": ["Our DFT code projects the states on free atoms' orbitals, made orthogonal by Löwdin's method, and our own script averages over energy, so counts and shares are approximate.", "A shell's centre is the mean energy of the middle 80% of its filled states, over all its element's atoms, and its marks are the means around their 10% and 90% points. Its count includes its share of the bonds, so a formally empty shell has one too.", "Energies are from the Fermi level, and states are counted down to −12 eV, or −17 for Ga 4s and Ga 4p. A shell may have gaps between its marks, so its centre is a mean and needn't be a level. Weight in a distant band can pull a mark far out, and the centre too.", "Densities of states are of both spins, and are converged to about 5%, except beside narrow peaks and in dips. Those at the Fermi level are averaged over about 0.1 eV, so beside a steep edge they take in its tail.", "The rest of the states lies in shells that aren't named, such as most elements' outer s, or in no orbital, as between the atoms. Most metals' empty p shells aren't projected on, so their neighbours' counts and shares take in part of that weight.", "The remaining notes are on the crystal's structure and ground state.", "r²SCAN puts the magnetic metals Cr, Fe and Co too low in energy beside many of their compounds, so one that has been made can seem unstable, most of all where that element is among its competing phases.", "r²SCAN can give a metal moments that are too large, or that the real one lacks, and can choose the wrong order."], "values": {"filled_shells": {"Co 3d": {"electrons_per_atom": 8.0, "centre_eV": -1.5, "lower_mark_eV": -3.5, "upper_mark_eV": -0.5}, "Ru 4d": {"electrons_per_atom": 7.6, "centre_eV": -2.41, "lower_mark_eV": -5.3, "upper_mark_eV": -0.6}, "Ga 4s": {"electrons_per_atom": 1.0, "centre_eV": -7.65, "lower_mark_eV": -10.2, "upper_mark_eV": -4.7}, "Ga 4p": {"electrons_per_atom": 2.2, "centre_eV": -4.3, "lower_mark_eV": -8.6, "upper_mark_eV": -1.3}}, "states_at_the_fermi_level_per_eV_per_atom": 0.29, "mean_states_per_eV_per_atom_in_ranges_from_the_fermi_level": {"−1.5 to 0 eV": 1.34, "−0.3 to 0 eV": 0.45, "0 to 0.3 eV": 0.26, "0 to 1.5 eV": 0.34}, "shares_at_the_fermi_level_percent": {"Co 3d": 39, "Ru 4d": 34, "Ga 4p": 19, "Ga 4s": 1, "the rest": 8}, "states_at_the_fermi_level_per_eV_per_atom_of_its_element": {"Co 3d": 0.45, "Ru 4d": 0.39, "Ga 4s": 0.006, "Ga 4p": 0.11}}, "structure": {"cell": {"a": 4.114, "c": 3.007}, "sites": [["Co", "1a", 0, 0, 0], ["Ru", "1c", 0.5, 0.5, 0], ["Ga", "2e", 0, 0.5, 0.5]], "relaxed_in": "r²SCAN", "starting_structure": "a calculated one from the Open Quantum Materials Database"}, "ground_state": {"method": "r²SCAN", "program": "our DFT code", "energy_above_hull_meV_per_atom": 57, "magnetic_order": "antiferromagnetic"}, "notes_on_the_results": {"notes": ["Within 1.5 eV of the Fermi level the density of states, per eV and atom and averaged over about 0.1 eV, is highest (1.94) at −1.00 eV. It stays above half of that from −1.68 to −0.28 eV, which reaches beyond those 1.5 eV. Within 1.5 eV of the Fermi level it is lowest (0.23) at +0.50 eV."]}, "run_times": {"this_property": ["Our DFT code, r²SCAN single point with density of states (8 atoms, 540 k-points, 2,816-point k-mesh for the density of states, spin-polarised): 32 s on 16 vCPUs (AMD EPYC)."]}}